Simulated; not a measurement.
{"formula": "CaYMg", "space_group": "I4mm", "property": "relaxed structure and formation energy", "method": {"name": "r²SCAN", "program": "dft", "known_error": "On alloys and other crystals with few anions or none in our tests, it missed measured formation enthalpies by 0.05 eV per atom and volumes by 1.5% on average. Its competing phases and elements may have used any of our builds. Put on one zero, their energies agreed within 0.13 meV per atom in nine of ten, but about one magnetic run in fifty ended in another state."}, "notes": ["A learned potential took the relaxation's first steps, and DFT finished it. No distortion of lower symmetry was looked for, except any that an order of spins or orbitals brings, so the crystal may be unstable against one.", "The hull is built from a list of measured and predicted phases of these elements, in the same method. Most of those were relaxed by a learned potential and then loosely by DFT, which in a few left the potential's cell as it was.", "In our tests the cohesive energies of 22 transition metals missed by 0.4 eV per atom on average, and a compound carries its elements' errors in proportion.", "The states at the Fermi level are averaged over about 0.1 eV.", "The formation energy is relative to fcc Ca, hcp Y (ferromagnetic in r²SCAN, unlike the real metal; the moments lower that metal by about 40 meV per Y atom) and hcp Mg."], "caution": "Some of these results are doubtful; see the notes after them.", "values": {"formation_energy_eV_per_atom": 0.0, "energy_above_hull_meV_per_atom": 75, "cohesive_energy_eV_per_atom": 2.64, "band_gap_eV": 0.0, "states_at_fermi_level_per_eV_per_atom": 1.03, "unenhanced_sommerfeld_coefficient_mJ_per_K2_per_mol_of_atoms": 2.43, "density_g_per_cm3": 2.63, "volume_Å3_per_atom": 32.27, "magnetic_order": "antiferromagnetic", "kind_of_order_is_decided_in_this_method": false, "net_moment_μB_per_formula_unit": 0.0, "dimensions_of_bonding": 3, "is_polar": true, "nearest_neighbours_Å": {"Y–Mg": 3.28, "Ca–Mg": 3.42}, "neighbours": {"Ca": "4 Mg at 3.42 Å, 4 Ca at 3.79 Å and 4 Y at 3.82 Å", "Y": "4 Mg at 3.28 Å, 4 Y at 3.79 Å and 4 Ca at 3.82 Å", "Mg": "4 Y at 3.28 Å and 4 Ca at 3.42 Å"}, "shortest_distances_of_other_pairs_Å": {"Mg–Mg": 3.79}, "lowest_mixture_of_other_formulas": [{"formula": "YMg", "space_group": "Pm-3m", "share_of_atoms": 0.667, "formation_energy_eV_per_atom": -0.112, "structure_is_from": "the Materials Project"}, {"formula": "Ca", "share_of_atoms": 0.333}], "energy_above_that_mixture_meV_per_atom": 75}, "structure": {"cell": {"a": 3.791, "c": 13.472}, "sites": [["Ca", "2a", 0, 0, 0], ["Y", "2a", 0, 0, 0.2975], ["Mg", "2a", 0, 0, 0.6571]], "relaxed_in": "r²SCAN", "before_relaxation": {"source": "a calculated one from the Alexandria database", "space_group": "I4mm", "cell": {"a": 3.778, "c": 13.361}, "sites": [["Ca", "2a", 0, 0, 0], ["Y", "2a", 0, 0, 0.2994], ["Mg", "2a", 0, 0, 0.6583]]}}, "notes_on_the_results": {"notes": ["Another structure of this formula, one from Alexandria in space group P4/nmm, lies 45 meV per atom below the crystal. That structure has a formation energy of −0.045 eV per atom and 32.6 Å³ per atom, and is listed with 6 atoms in its primitive cell. On its own mesh of k-points, that structure's gap is zero in r²SCAN.", "The magnetic order is undecided, since the lowest states are too close to rank with confidence. DFT often gives a metal weak moments that the real one lacks, so this one's may not be real."]}, "run_times": {"relaxation_and_ground_state": ["The learned potential PET-MAD, first guess at the structure, which DFT may not use (3 atoms): 10 s on 4 vCPUs (AMD EPYC).", "r²SCAN single point, 6 runs: from 7 s (3 atoms, 512 k-points, light settings) to 23 s (6 atoms, 256 k-points, spin-polarised, light settings) on 4 vCPUs, summing to 82 s.", "r²SCAN single point, 3 runs (spin-polarised): from 17 s (6 atoms, 1,176 k-points) to 27 s (12 atoms, 128 k-points, light settings) on 16 vCPUs, summing to 64 s.", "r²SCAN relaxation (3 atoms, 400 k-points, spin-polarised, 6 steps): 34 s on 4 vCPUs (Intel Xeon).", "r²SCAN relaxation (3 atoms, 2,352 k-points, spin-polarised, 5 steps): 36 s on 16 vCPUs (Intel Xeon).", "r²SCAN single point with band energies (6 atoms, 1,176 k-points, bands at 126 k-points, spin-polarised): 52 s on 16 vCPUs (Intel Xeon).", "Together these used 49 vCPU-minutes."]}}